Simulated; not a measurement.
{"formula": "CdBe4Te5", "space_group": "I-4m2", "property": "Bader charges", "method": {"name": "r²SCAN+rVV10, with Bader's analysis of the density", "program": "our DFT code", "known_error": "In our tests on over 100 crystals, our DFT code's and VASP's mean charges of an element differed by 0.01 e in the median, and by about 0.3 e at most, in perchlorates, where our DFT code's match a calculation with all the electrons."}, "notes": ["Sites are numbered by element in the order of the structure's list, and are given only where an element's atoms differ by 0.05 e or more.", "A Bader charge is not an oxidation state: in a salt it's usually smaller, and in an alloy it also counts how the atoms share the space.", "Our own script averages the atoms' charges, and gives any maximum of the density on a bond between two like atoms of a non-metal or metalloid to those atoms.", "The values leave out spin–orbit coupling.", "The remaining notes are on the crystal's structure and ground state.", "The gap in r²SCAN+rVV10 is typically 20 to 30% too narrow, by our tests.", "With spin–orbit coupling a gap in r²SCAN+rVV10 is usually too narrow, so it needn't be nearer the real one than the gap without."], "values": {"mean_charges_e": {"Cd": 0.57, "Be": 1.55, "Te": -1.35}, "charges_of_unlike_sites_e": {"Te1": -1.55, "Te2": -1.07, "Te3": -1.54}, "mean_basin_volumes_Å3": {"Cd": 23.0, "Be": 3.1, "Te": 42.1}}, "structure": {"cell": {"a": 4.074, "c": 29.612}, "sites": [["Cd", "2a", 0, 0, 0], ["Be", "4e", 0, 0, 0.2033], ["Be", "4e", 0, 0, 0.3905], ["Te", "2c", 0, 0.5, 0.25], ["Te", "4f", 0, 0.5, 0.0637], ["Te", "4f", 0, 0.5, 0.6565]], "relaxed_in": "r²SCAN+rVV10", "starting_structure": "a calculated one, made by putting other elements into a structure from the Materials Project or the Crystallography Open Database and relaxing it with the learned potential PET-OMat"}, "ground_state": {"method": "r²SCAN+rVV10", "program": "our DFT code", "energy_above_hull_meV_per_atom": 34, "magnetic_order": "none"}, "run_times": {"this_property": ["Our DFT code, r²SCAN+rVV10 single point with Bader charges (10 atoms, 243 k-points): 29 s on 4 vCPUs (AMD EPYC)."]}}